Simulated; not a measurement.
{"formula": "TaON", "space_group": "P2_1/c", "property": "point defect", "of": {"defect": "N on O's site"}, "method": {"name": "HSE06 supercell at one k-point, with the atoms relaxed from where r²SCAN left them after a search in PBEsol, and corrected for its size, with r²SCAN's changes of energy in a larger supercell of 192 atoms", "program": "VASP 6.6.1, with our DFT code for the band gap and the permittivities, and pydefect 0.10.1 for the correction", "known_error": "This sort of defect wasn't checked systematically, but donors' levels deeper than 0.1 eV were 0.3 eV from measured ones on average, and anion vacancies' 0.5 eV; those tests had no larger supercell and no relaxation in the hybrid."}, "notes": ["Charges from +3 to −1 were calculated, in a supercell of 96 atoms whose images lie 10.4 Å apart. There, at one mean-value k-point, away from Γ, VASP relaxed 36 defect structures with PBEsol, and then, with r²SCAN, the best at each charge that the defect held. A relaxation stops, often at its first step in the second functional, once it is predicted to gain under 4 meV more in the first or 8 meV in the second, and that gain is counted. One that runs out of steps may have up to 50 meV left. The size correction (after Kumagai and Oba) uses a static permittivity of 19 to 33 by axis.", "In such a compound of Ta, HSE06's gap may be too wide as well as too narrow, and the levels' depths err with it.", "The remaining notes are on the crystal's structure and ground state.", "The gap in r²SCAN is typically 20 to 30% too narrow, by our tests."], "caution": "Some of these results are doubtful; see the notes after them.", "structure": {"cell": {"a": 4.972, "b": 5.035, "c": 5.186, "beta": 99.64}, "sites": [["Ta", "4e", 0.207, 0.0453, 0.2839], ["O", "4e", 0.4378, 0.1742, 0.653], ["N", "4e", 0.0557, 0.744, 0.5211]], "relaxed_in": "r²SCAN", "starting_structure": "a measured one from the Crystallography Open Database"}, "values": {"host_band_gap_eV": 3.15, "stable_charges": [3, -1], "further_charges_may_be_stable": true, "transition_levels": [{"charges": "+3/-1", "above_valence_band_eV": 1.06, "below_conduction_band_eV": 2.09}]}, "ground_state": {"method": "r²SCAN", "program": "our DFT code", "energy_above_hull_meV_per_atom": 0, "magnetic_order": "none"}, "notes_on_the_results": {"notes": ["VASP then relaxed the perfect cell and six of the defect's structures in HSE06, on the same lattice. The perfect cell's atoms moved by up to 0.01 Å, which gained 0.03 eV, and the defect's structures were given the same moves beforehand. The valence-band top is the perfect cell's highest level, moved by r²SCAN's step from its k-point to the true top. The gap of 3.15 eV is HSE06's by our DFT code on r²SCAN's structure, plus the 0.03 eV by which relaxing widened it at the cell's k-point. These values leave out spin–orbit coupling, which hardly changes the ground state's gap.", "With r²SCAN, VASP also relaxed the states that are stable or nearly so in a larger supercell, of 192 atoms whose images lie 13.1 Å apart, and corrected them likewise. That changed their energies by +0.36 eV at +3, +0.23 eV at +2, +0.08 eV at +1, 0.00 eV at 0 and +0.01 eV at −1. HSE06 wasn't run in that cell, and its energies at those charges are given the same changes.", "As the Fermi level rises through the gap, the defect's charge goes from +3 to −1. (+3/−1) lies 1.06 eV above the valence-band top and 2.09 eV below the conduction-band bottom. It takes more than one electron at once (negative U), and there the charge +2 lies 0.21 eV higher, +1 lies 0.15 eV higher and 0 lies 0.16 eV higher.", "Counting from the valence-band top, the study from r²SCAN's energies, in HSE06's gap of 3.12 eV on r²SCAN's structure, has (+3/−1) at 1.00 eV.", "At a charge of −1, it has 3 Ta at 1.94 to 2.10 Å, where O had 3 Ta at 2.01 to 2.16 Å. At a charge of +3, it has 1 N at 1.24 Å and 2 Ta at 2.13 to 2.21 Å, where O had 3 Ta at 2.01 to 2.16 Å (of which 1 Ta is now 2.60 Å away), and lies 0.6 Å off the site, and one N atom has moved 1.2 Å towards the defect's site.", "At a charge of +1 it can rearrange, but the best such structure that was found misses being stable by 0.15 eV where it comes nearest: it has 1 N at 1.49 Å and 2 Ta at 2.17 Å, where O had 3 Ta at 2.01 to 2.16 Å (of which 1 Ta is now 2.23 Å away), and lies 0.7 Å off the site, and one N atom has moved 0.9 Å towards the defect's site.", "The defect's own relaxation in HSE06 gained 0.04 eV at +3, 0.03 eV at +2, 0.01 eV at +1, 0.03 eV at 0 and 0.00 eV at −1.", "The following capture's numbers are only for information, and aren't settled, since one of its two states isn't counted as stable. At a charge of 0 the defect can capture an electron from the conduction-band bottom, which frees 2.25 eV. The atoms then move, by 2.4 amu^½ Å in mass-weighted distance, and give 0.75 eV to phonons, so the emission peaks at 1.49 eV. Of that relaxation, 0.18 eV is the correction for the cell's size, mostly for the ions' polarisation beyond it. The motion and its forces are only those within the cell. By the forces that set off that motion, the phonons' mean energy is 53 meV, and so the Huang–Rhys factor is 14. That makes the band 0.47 eV wide at half its height in the cold, and 0.53 eV at 300 K. The two states' parabolas cross 0.74 eV up, which is the classical barrier to capture without light. Any error in HSE06's gap passes into these energies. This capture is at the level (0/−1), 0.91 eV above the valence-band top and 2.25 eV below the conduction-band bottom. That isn't among the levels above, since the state at a charge of 0 misses being stable by 0.16 eV where it comes nearest. In that state, with one unpaired electron and 64% of the atoms' spin on one N, it has 3 Ta at 2.06 to 2.17 Å, where O had 3 Ta at 2.01 to 2.16 Å.", "No charge more positive than +3 was calculated, though it may reach one, so a level may be missing. Only the nearest neighbours are listed, so longer bonds may be left out.", "The remaining notes are on the crystal's structure and ground state.", "Only estimates put some other structures of this formula higher, so one may still be lower. They rest partly on a stored DFT result in ABINIT's r²SCAN, shifted by a fit to the scale of our DFT code's r²SCAN, and partly on a structure that a learned potential relaxed, and DFT didn't."]}, "run_times": {"this_property": ["Our DFT code, r²SCAN single point (12 atoms, 80 k-points): 8 s on 4 vCPUs (AMD EPYC).", "Our DFT code, HSE06 single point with band energies (12 atoms, 80 k-points, bands at 5 k-points): 49 s on 16 vCPUs (AMD EPYC).", "Our DFT code, r²SCAN single point with band energies (12 atoms, 160 k-points, bands at 4 k-points): 14 s on 4 vCPUs (AMD EPYC).", "Our DFT code, r²SCAN DFPT Γ-point phonons, permittivity and Born charges with their ground state (12 atoms, 120 k-points, further k-points of its own for the field's response): 18 s on 16 vCPUs (AMD EPYC).", "pydefect, finite-size charge corrections, 53 runs: 2 to 5 s each on 4 vCPUs, summing to 2.5 min.", "Its runs, timed or not, include those on the perfect crystal, and the semilocal search for the defect's structures."]}}